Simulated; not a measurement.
{"formula": "Ba2Cu2AmNbO8", "space_group": "P4/mmm", "property": "magnetic ground state among collinear orders", "method": {"name": "r²SCAN", "program": "dft", "known_error": "On compounds of Ce, Yb and the actinides in our tests, it told rightly whether a magnet has a net moment or is an antiferromagnet in 29 of 41, and gave moments to 30 of 43 that have no magnetic order."}, "notes": ["The moments are spins alone, and a site's is that within a sphere whose radius is about 0.4 of its atom's shortest bond.", "The values with spin–orbit coupling rest on a further run, with no atom moved and the spins started along c. All the others leave it out.", "Nearly all the compounds of Am from which the hull is built are copies of like elements' compounds, so a missing competing phase is likelier than usual.", "r²SCAN binds monovalent Cu in oxides too weakly against divalent Cu and the metal, by about 0.1 eV for each Cu atom in our test against measurement. So it makes Cu₂O unstable against CuO and Cu, though the real one is stable.", "A partly filled 5f shell has several states in r²SCAN, and a calculation can end in one that is up to 0.1 eV per atom above the lowest, with another gap and another ranking of the magnetic orders. In our tests against measurement, r²SCAN bound trivalent americium too weakly, by about 0.8 eV for each Am atom, and tetravalent by 0.4. So it can make americium divalent where it really isn't.", "The moments on americium are the spins alone, without the orbital moment. In trivalent americium, the usual kind, the orbital moment cancels the spin, so americium may really have no moment.", "The fillings of the 5f orbitals in these states weren't compared, so some of the difference between them may not be a coupling of the spins.", "r²SCAN puts the filled 5f levels of americium too high and the empty ones too low, which can close a gap.", "Without a U, r²SCAN can turn an insulating oxide or halide with moments into a metal.", "r²SCAN can give a metal moments that are too large, or that the real one lacks, and can choose the wrong order."], "caution": "Some of these results are doubtful; see the notes after them.", "structure": {"cell": {"a": 3.956, "c": 11.938}, "sites": [["Ba", "2g", 0, 0, 0.3038], ["Cu", "2h", 0.5, 0.5, 0.1353], ["Am", "1a", 0, 0, 0], ["Nb", "1d", 0.5, 0.5, 0.5], ["O", "2e", 0, 0.5, 0.5], ["O", "2h", 0.5, 0.5, 0.3356], ["O", "4i", 0, 0.5, 0.1231]], "relaxed_in": "r²SCAN", "starting_structure": "a guess, made by putting other elements into another crystal's structure, with its cell estimated from like compounds, by learned potentials and a fit to DFT's volumes"}, "values": {"magnetic_order": "antiferromagnetic", "kind_of_order_is_decided_in_this_method": true, "net_moment_μB_per_formula_unit": 0.0, "site_moments_μB": {"Cu": [0.45, -0.45], "Am": [5.41, -5.41]}, "with_spin_orbit": {"sizes_of_spin_moments_μB": {"Cu": 0.41, "Am": 5.17}}, "without_it_on_the_same_k_points": {"sizes_of_spin_moments_μB": {"Cu": 0.44, "Am": 5.41}}, "list_of_orders": [{"order": "the ground state's order (spins opposed in none of the Cu–Cu pairs at 3.18 Å, half of the Am–Cu pairs at 3.22 Å, all of the Cu–Cu pairs at 3.95 Å and all at 8.78 Å)", "energy_meV_per_magnetic_atom": -77}, {"order": "spins opposed in none of the Cu–Cu pairs at 3.18 Å, half of the Am–Cu pairs at 3.22 Å, all of the Cu–Cu pairs at 3.95 Å and none at 8.78 Å", "energy_meV_per_magnetic_atom": -77}, {"order": "spins opposed in all of the Cu–Cu pairs at 3.18 Å, half of the Am–Cu pairs at 3.22 Å, all of the Cu–Cu pairs at 3.95 Å and none at 8.78 Å", "energy_meV_per_magnetic_atom": -74}, {"order": "parallel spins (0.1 μB on Cu)", "energy_meV_per_magnetic_atom": 0}]}, "ground_state": {"method": "r²SCAN", "program": "dft", "energy_above_hull_meV_per_atom": 11}, "notes_on_the_results": {"notes": ["By their coarse meshes of k-points, the list's energies can be several meV off.", "Spins are opposed in all of the Am–Am pairs at 3.96 Å and in none at 5.59 Å. The spins form alternating (111) layers, 2.7 Å apart. The pairs that O bridges at over 140° are Cu–O–Cu at 3.96 Å (172°), all opposed.", "This is the lowest state found from 16 collinear starts. The list's distances and energies, per Am, are from rougher runs with fewer k-points, on the structure relaxed from parallel spins. With the two compared states relaxed and with the full k-points, this state lies 88 meV per Am below parallel spins. The list leaves out further states, from +0.8 up.", "Spin–orbit coupling takes the ground state's density of states at the Fermi level from 0.14 to 0.23 per eV per atom."]}}